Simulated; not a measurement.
{"material": "Ag(111) on NbSi₂(11−21) (C40 structure)", "family": "metal films on silicides and a germanide", "design": {"metal": "Ag(111)", "substrate": "NbSi2(11-21)"}, "interface": "Ag(111) on NbSi₂(11−21) (C40 structure)", "metal_structure": "fcc", "model": "A clean film on a clean face, at 0 K. It is strained to a common cell with at least six of its atoms to a layer, and never to a smaller one or a multiple of that, even where the two lattices match, so it usually meets the face at many different sites. The work of adhesion is the work to part them, or twice the metal's surface energy if that is less. The contact angle follows from it by the Young–Dupré equation.", "method": "r²SCAN+rVV10 with PAW at 450 eV, in the DFT code. The learned potential PET-MAD searched for the face's reconstruction and the film's placing, and DFT relaxed the lowest that it found, with the ceramic's lower half held and the film's outer layers rigid. There is no dipole correction. Each material's crystal and surface energy, and an insulator's band edges, were calculated once beforehand, and aren't among this design's timed runs.", "check_against_measurements": {"summary": "No measurement of wetting was found for these crystals, so the values are unchecked. On insulating oxides and halides, the same method's changes were 0.73 J/m² off, against 0.84 for predicting none.", "properties": {}}, "known_limit": "The work to part is the strained film's, while the metal's surface energy is the unstrained one. The contact angle, the cap on the work of adhesion and any interface energy therefore mix the two, and may be biased where the strain changes the film's area by over 5%, as it does in this cell. The size of that bias wasn't calculated.", "work_of_adhesion_J_per_m2": 2.16, "work_to_part_J_per_m2": 2.16, "work_to_part_before_sides_relax_J_per_m2": 2.27, "work_to_part_by_PET_MAD_J_per_m2": 1.73, "given_back_as_sides_relax_J_per_m2": {"film": 0.07, "ceramic": 0.04}, "contact_angle_degrees": 42, "metal_surface_energy_J_per_m2": 1.24, "ceramic_surface_energy_mean_of_both_faces_J_per_m2": 2.28, "first_layer_above_highest_ceramic_atom_angstrom": 2.23, "first_layer_to_nearest_ceramic_atom": {"Ag–Si": {"least_angstrom": 2.57, "mean_angstrom": 2.79, "film_atoms": 9, "film_atoms_near_the_least": 7, "near_means_within_angstrom": 0.35}, "Ag–Nb": {"least_angstrom": 2.82, "mean_angstrom": 3.25, "film_atoms": 9, "film_atoms_near_the_least": 6, "near_means_within_angstrom": 0.35}}, "in_the_top_angstrom_of_a_cell_of_the_bare_face": "6 Si and 3 Nb", "area_angstrom2": 58.0, "film_principal_strains": [-0.0417, -0.065], "angle_as_laid_between_film_shortest_in_plane_bond_and_face_shortest_repeat_degrees": 0.0, "k_mesh": [4, 4, 1], "crystals": ["NbSi₂ is indexed in P6222, with a = 4.783 Å, c = 6.579 Å, as DFT relaxed it. It started from the Crystallography Open Database's entry 1532204, which PET-MAD relaxed first."], "structure_relaxed_by_PET_MAD": {"cell_angstrom": [[3.915, 7.13, 0.0], [-8.134, 0.0, 0.0], [0.0, 0.0, 28.072]], "elements": ["Si", "Nb", "Si", "Si", "Si", "Nb", "Si", "Nb", "Si", "Si", "Nb", "Si", "Si", "Si", "Nb", "Si", "Nb", "Si", "Si", "Nb", "Si", "Si", "Si", "Nb", "Si", "Nb", "Si", "Si", "Nb", "Si", "Nb", "Si", "Si", "Si", "Nb", "Si", "Ag", "Ag", "Ag", "Ag", "Ag", "Ag", "Ag", "Ag", "Ag", "Ag", "Ag", "Ag", "Ag", "Ag", "Ag", "Ag", "Ag", "Ag", "Ag", "Ag", "Ag", "Ag", "Ag", "Ag", "Ag", "Ag", "Ag", "Ag", "Ag", "Ag", "Ag", "Ag", "Ag", "Ag", "Ag", "Ag"], "positions_angstrom": [[1.046, 4.636, 5.5], [-0.319, 7.033, 5.618], [-5.498, 2.264, 5.646], [-3.951, 4.312, 5.845], [-2.409, 1.698, 5.892], [2.772, 6.521, 5.936], [-1.365, 4.823, 6.196], [0.046, 2.428, 6.349], [-6.748, 0.116, 6.238], [-4.27, 1.526, 7.702], [-5.663, 3.879, 7.78], [1.094, 6.215, 7.817], [-1.043, 0.904, 8.132], [-3.922, 5.809, 8.062], [-2.459, 3.388, 8.029], [-6.728, 1.596, 8.445], [-1.406, 6.388, 8.499], [0.0, 4.05, 8.552], [2.464, 5.491, 9.956], [-2.851, 0.734, 10.01], [-4.193, 3.1, 10.052], [-2.437, 4.916, 10.346], [-1.108, 2.662, 10.367], [-7.82, 0.217, 10.423], [0.008, 5.588, 10.685], [1.397, 3.234, 10.788], [-5.328, 0.906, 10.81], [-2.85, 2.378, 12.154], [-4.198, 4.695, 12.209], [2.476, 7.076, 12.292], [-1.067, 4.24, 12.57], [0.148, 1.891, 12.711], [-2.442, 6.534, 12.606], [-5.413, 2.299, 12.907], [-3.914, 0.078, 12.92], [1.463, 4.936, 12.957], [-6.415, 7.558, 15.295], [-1.005, 7.586, 15.529], [-3.842, 12.305, 15.279], [-3.686, 7.544, 14.853], [1.588, 12.313, 15.108], [-5.093, 9.906, 15.198], [-1.111, 12.297, 15.14], [0.348, 9.912, 14.699], [-2.354, 9.918, 15.368], [-6.527, 9.078, 17.676], [-1.099, 9.084, 17.852], [-7.81, 6.683, 17.822], [-3.814, 9.052, 17.664], [-2.419, 6.671, 17.744], [-5.222, 11.441, 17.697], [-5.098, 6.682, 17.643], [0.207, 11.423, 17.537], [-2.503, 11.45, 17.761], [1.558, 10.634, 20.219], [-1.154, 10.634, 20.219], [0.253, 8.257, 20.219], [-3.865, 10.634, 20.219], [-2.459, 8.257, 20.219], [-1.052, 5.881, 20.219], [-5.17, 8.257, 20.219], [-3.764, 5.881, 20.219], [-6.475, 5.881, 20.219], [-6.509, 7.465, 22.572], [-1.086, 7.465, 22.572], [-3.899, 12.219, 22.572], [-3.797, 7.465, 22.572], [1.524, 12.219, 22.572], [-5.204, 9.842, 22.572], [-1.188, 12.219, 22.572], [0.219, 9.842, 22.572], [-2.492, 9.842, 22.572]]}, "structure_relaxed_by_DFT": {"cell_angstrom": [[3.915, 7.13, 0.0], [-8.134, 0.0, 0.0], [0.0, 0.0, 28.072]], "elements": ["Si", "Nb", "Si", "Si", "Si", "Nb", "Si", "Nb", "Si", "Si", "Nb", "Si", "Si", "Si", "Nb", "Si", "Nb", "Si", "Si", "Nb", "Si", "Si", "Si", "Nb", "Si", "Nb", "Si", "Si", "Nb", "Si", "Nb", "Si", "Si", "Si", "Nb", "Si", "Ag", "Ag", "Ag", "Ag", "Ag", "Ag", "Ag", "Ag", "Ag", "Ag", "Ag", "Ag", "Ag", "Ag", "Ag", "Ag", "Ag", "Ag", "Ag", "Ag", "Ag", "Ag", "Ag", "Ag", "Ag", "Ag", "Ag", "Ag", "Ag", "Ag", "Ag", "Ag", "Ag", "Ag", "Ag", "Ag"], "positions_angstrom": [[1.046, 4.636, 5.5], [-0.319, 7.033, 5.618], [-5.498, 2.264, 5.646], [-3.951, 4.312, 5.845], [-2.409, 1.698, 5.892], [2.772, 6.521, 5.936], [-1.365, 4.823, 6.196], [0.046, 2.428, 6.349], [-6.748, 0.116, 6.238], [-4.27, 1.526, 7.702], [-5.663, 3.879, 7.78], [1.094, 6.215, 7.817], [-1.043, 0.904, 8.132], [-3.922, 5.809, 8.062], [-2.459, 3.388, 8.029], [-6.728, 1.596, 8.445], [-1.406, 6.388, 8.499], [0.0, 4.05, 8.552], [2.456, 5.487, 9.966], [-2.85, 0.729, 9.998], [-4.209, 3.096, 10.04], [-2.437, 4.894, 10.362], [-1.109, 2.652, 10.387], [-7.838, 0.211, 10.464], [0.009, 5.584, 10.664], [1.4, 3.231, 10.788], [-5.338, 0.882, 10.772], [-2.869, 2.373, 12.163], [-4.251, 4.685, 12.168], [2.448, 7.084, 12.322], [-1.058, 4.248, 12.579], [0.162, 1.91, 12.733], [-2.477, 6.52, 12.618], [-5.355, 2.284, 12.853], [-3.918, 0.061, 12.888], [1.438, 4.925, 12.904], [-6.36, 7.603, 15.202], [-0.934, 7.663, 15.502], [-3.817, 12.366, 15.231], [-3.612, 7.617, 14.941], [1.624, 12.377, 15.077], [-5.054, 9.96, 15.195], [-1.067, 12.365, 15.081], [0.394, 9.983, 14.67], [-2.297, 9.998, 15.318], [-6.503, 9.104, 17.609], [-1.074, 9.123, 17.802], [-7.776, 6.709, 17.743], [-3.784, 9.085, 17.618], [-2.389, 6.709, 17.677], [-5.198, 11.474, 17.636], [-5.069, 6.717, 17.576], [0.232, 11.458, 17.494], [-2.476, 11.486, 17.693], [1.556, 10.638, 20.114], [-1.155, 10.638, 20.114], [0.252, 8.261, 20.114], [-3.866, 10.638, 20.114], [-2.46, 8.261, 20.114], [-1.053, 5.884, 20.114], [-5.171, 8.261, 20.114], [-3.765, 5.884, 20.114], [-6.476, 5.884, 20.114], [-6.51, 7.469, 22.467], [-1.087, 7.469, 22.467], [-3.9, 12.222, 22.467], [-3.798, 7.469, 22.467], [1.523, 12.222, 22.467], [-5.205, 9.846, 22.467], [-1.189, 12.222, 22.467], [0.218, 9.846, 22.467], [-2.494, 9.846, 22.467]]}, "run_times": ["search of a film's placings with PET-MAD (72 atoms): 57 s on 16 vCPUs (AMD EPYC).", "r²SCAN+rVV10 relaxation of a slab, 5 runs (36 to 72 atoms): 40 to 692 s each on 16 vCPUs (AMD EPYC, Intel Xeon)."]}